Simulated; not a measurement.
{"formula": "La8Ge3Se4S", "space_group": "R-3m", "property": "orbital make-up of the electronic states", "method": {"name": "r²SCAN+rVV10, with Löwdin's projections of the states", "program": "our DFT code", "known_error": "In our tests on 61 crystals, our DFT code and VASP agreed within 0.05 eV on a centre and 1 point on a share nine times in ten, but another choice of orbitals often changes a share by 10 to 60% of itself, and typically moves a centre by 0.1 eV, or by 0.3 for an early metal's d and 0.7 for a metal's p."}, "notes": ["Our DFT code projects the states on free atoms' orbitals, made orthogonal by Löwdin's method, and our own script averages over energy, so counts and shares are approximate.", "A shell's centre is the mean energy of the middle 80% of its filled states, over all its element's atoms, and its marks are the means around their 10% and 90% points. Its count includes its share of the bonds, so a formally empty shell has one too.", "Energies are from the Fermi level, and states are counted down to −12 eV, or −17 for La 5d, Ge 4s, Ge 4p, Se 4p and S 3p. A shell may have gaps between its marks, so its centre is a mean and needn't be a level. Weight in a distant band can pull a mark far out, and the centre too.", "Densities of states are of both spins, and are converged to about 5%, except beside narrow peaks and in dips. Those at the Fermi level are averaged over about 0.1 eV, so beside a steep edge they take in its tail.", "The rest of the states lies in shells that aren't named, such as most elements' outer s, or in no orbital, as between the atoms. Most metals' empty p shells aren't projected on, so their neighbours' counts and shares take in part of that weight.", "The d shell of La is wide enough to take in part of the neighbours' states, so its weight in the filled states and at the Fermi level can be too high.", "The f shell of La is empty in the free atom, so its count is mixed in from other states, and its weight in the filled states and at the Fermi level depends much on the projection.", "These states are calculated without spin–orbit coupling, which would split Se 4p."], "structure": {"cell": {"a": 8.679, "c": 21.319}, "sites": [["La", "6c", 0, 0, 0.2473], ["La", "18h", 0.1658, 0.8342, 0.087], ["Ge", "9d", 0.5, 0, 0.5], ["Se", "3a", 0, 0, 0], ["Se", "9e", 0.5, 0, 0], ["S", "3b", 0, 0, 0.5]], "relaxed_in": "r²SCAN+rVV10", "starting_structure": "a calculated one from the Alexandria database"}, "values": {"filled_shells": {"La 5d": {"electrons_per_atom": 2.0, "centre_eV": null, "lower_mark_eV": null, "upper_mark_eV": -0.7}, "La 4f": {"electrons_per_atom": 0.2, "centre_eV": -2.02, "lower_mark_eV": -4.5, "upper_mark_eV": -0.4}, "Ge 4s": {"electrons_per_atom": 1.3, "centre_eV": -7.59, "lower_mark_eV": -7.7, "upper_mark_eV": -7.0}, "Ge 4p": {"electrons_per_atom": 3.0, "centre_eV": -1.33, "lower_mark_eV": -1.9, "upper_mark_eV": -0.9}, "Se 4p": {"electrons_per_atom": 4.5, "centre_eV": -3.97, "lower_mark_eV": -4.6, "upper_mark_eV": -3.3}, "S 3p": {"electrons_per_atom": 4.6, "centre_eV": -4.26, "lower_mark_eV": -4.8, "upper_mark_eV": -3.6}}, "states_at_the_fermi_level_per_eV_per_atom": 0.28, "mean_states_per_eV_per_atom_in_ranges_from_the_fermi_level": {"−1.5 to 0 eV": 0.64, "−0.3 to 0 eV": 0.24, "0 to 0.3 eV": 0.36, "0 to 1.5 eV": 0.65}, "shares_at_the_fermi_level_percent": {"La 5d": 72, "La 4f": 11, "Ge 4p": 9, "Se 4p": 4, "S 3p": 1, "the rest": 4}, "states_at_the_fermi_level_per_eV_per_atom_of_its_element": {"La 5d": 0.4, "La 4f": 0.061, "Ge 4s": 0.001, "Ge 4p": 0.13, "Se 4p": 0.047, "S 3p": 0.03}}, "ground_state": {"method": "r²SCAN+rVV10", "program": "our DFT code", "energy_above_hull_meV_per_atom": 6, "magnetic_order": "none"}, "notes_on_the_results": {"notes": ["Part of La 5d lies far down, among the s bands, which pull its lower mark down to −7.9 eV, and can pull its centre too, which comes out at −2.70 eV, so neither is given as a value.", "Within 1.5 eV of the Fermi level the density of states, per eV and atom and averaged over about 0.1 eV, is highest (1.60) at −1.30 eV. It stays above half of that from −1.68 to −1.02 eV, which reaches beyond those 1.5 eV. Within 1.5 eV of the Fermi level it is lowest (0.12) at −0.60 eV."]}, "run_times": {"this_property": ["Our DFT code, r²SCAN+rVV10 single point with density of states (16 atoms, 5×5×5 k-mesh, 10×10×10 k-mesh for the density of states): 41 s on 16 vCPUs (AMD EPYC)."]}}